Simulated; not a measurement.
{"formula": "TiRh3", "space_group": "Pm-3m", "property": "relaxed structure and ground state", "method": {"name": "B3LYP", "program": "dft", "in_general": "The crystal is relaxed with density functional theory in a plane-wave PAW code, using B3LYP, a hybrid functional that was fitted to molecules, with a fifth of exact exchange, with spin. DFT starts from a learned potential's guess (PET-MAD or PET-OMat) where that lies near the starting structure, and from the starting structure too where the guess goes far. A few collinear magnetic orders are tried wherever a moment survives, and the relaxation keeps the starting symmetry unless such an order lowers it. All this is at 0 K, for perfectly ordered crystals, without zero-point energy, spin–orbit coupling, a Hubbard U or long-range dispersion forces. Here r²SCAN relaxes each crystal first and searches its magnetic orders. B3LYP then relaxes it again on a coarser k-mesh, and its energy is corrected to the usual mesh by the change that r²SCAN shows between the two. In HSE06, where we tested it, that leaves an error of about 2 meV per atom in an insulator, and up to 20 in a metal. Where both functionals give a crystal no moments and a gap of over 0.15 eV, and r²SCAN shows that the coarser mesh displaces its structure, that is corrected in the same way."}, "notes": ["B3LYP began from r²SCAN's result, and ran on a coarser k-mesh. Its energy is corrected to the usual mesh by the change that r²SCAN shows between the two, which in a metal leaves it uncertain by 5 to 20 meV per atom."], "values": {"volume_Å3_per_atom": 14.33, "density_g_per_cm3": 10.33, "band_gap_eV": 0.0, "magnetic_order": "none"}, "structure": {"cell": {"a": 3.856}, "sites": [["Ti", "1a", 0, 0, 0], ["Rh", "3c", 0, 0.5, 0.5]], "relaxed_in": "B3LYP", "starting_structure": "a measured one from the Crystallography Open Database", "before_relaxation": {"space_group": "Pm-3m", "cell": {"a": 3.822}, "sites": [["Ti", "1a", 0, 0, 0], ["Rh", "3c", 0, 0.5, 0.5]]}}, "measured": ["Measured at an unlisted temperature: a = 3.822 Å (Transactions of the American Institute of Mining, Metallurgical and Petroleum Engineers 215, 976, 1959; COD 1537861). The relaxed volume is 2.7% larger."], "notes_on_the_results": {"notes": ["Relaxed TiRh₃: space group Pm-3m, 4 atoms in the primitive cell, 14.33 Å³ per atom, 10.33 g/cm³", "Neighbours: Ti has 12 Rh at 2.73 Å [cuboctahedron]. Rh has 4 Ti at 2.73 Å and 8 Rh at 2.73 Å [cuboctahedron]. The shortest Ti–Ti distance is 3.86 Å.", "Formation energy: −0.788 eV per atom, from hcp Ti (space group P6_3/mmc) and fcc Rh (space group Fm-3m).", "Magnetism: no moments. No lower state with moments came from a search in r²SCAN, or from a start with high spins in B3LYP.", "r²SCAN had relaxed the crystal to 13.94 Å³ per atom.", "Band gap (B3LYP): none, so it is a metal."]}, "run_times": {"this_calculation": ["r²SCAN single point, 19 runs: from 4 s (4 atoms, 256 k-points, spin-polarised) to 23 s (8 atoms, 432 k-points, spin-polarised, light settings) on 4 vCPUs, summing to 2.7 min.", "r²SCAN relaxation, 2 runs (4 atoms): 5 s (686 k-points, 5 steps) and 12 s (3,456 k-points, 4 steps) on 4 vCPUs (AMD EPYC).", "B3LYP single point, 3 runs (4 atoms, 500 k-points): from 19 s to 72 s (spin-polarised) on 16 vCPUs, summing to 2.3 min.", "B3LYP relaxation (4 atoms, 500 k-points, 5 steps): 56 s on 16 vCPUs (AMD EPYC).", "Together these used 63 vCPU-minutes."]}}